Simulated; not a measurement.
{"what": "Modifying a surface, as before an etch: added Br, on bare Ag(111)", "coverage": "6 Br atoms in the cell, which is 6.9 per nm², or 1/2 for each (1×1) cell of the unreconstructed face", "series": "The coverage changes, through 1, 3, 4, 6, 9 and 12 in the cell.", "method": "Plane-wave PAW DFT in our DFT code, with a smooth cutoff centred on 570 eV, a shifted 4×4 mesh, a dipole correction, and Gaussian smearing of 0.2 eV, extrapolated to zero. Slabs and gases were relaxed in r²SCAN+rVV10. RPBE and rev-vdW-DF2 are single points on the r²SCAN+rVV10 structures and lattice, and of those only rev-vdW-DF2 has dispersion. The cell keeps the untreated lattice, so a modified layer can be strained. Energies have no zero-point, thermal or spin–orbit terms, and none is a barrier. Each slab's energy had a search for lower electronic states, spin-polarised ones included. Each gas is the lowest of a few shapes, in each functional's own lowest spin, which needn't be the measured ground state.", "starting_surface": "Ag₆₀, over 86.3 Å². The slab was cut from the bulk crystal, with 5 atomic layers. The lowest 2 are held at the bulk's places.", "search": "Basin hopping with short anneals, on the learned potentials PET-MAD-XS and PET-MAD-S (1.6), which have no spin, tried 12,689 structures, with the added atoms on the surface, in its bonds and beneath it. From the lowest, 400 more were tried on another learned potential. The lowest structures on like materials and with other added elements were also tried here, first on a learned potential. The surface's own atoms could move, but none was added or lost. A structure didn't count if a molecule had come off, if two like added atoms had bonded, if one lay among the held atoms, or if it stood over 6 Å above the starting top. DFT calculated 20 of them and relaxed 18, with PET-MAD-S choosing the optimiser's steps. DFT ranked them without spin, apart from the few that had a search for lower states. The lowest in this cell needn't be the real surface's form, nor one that it can reach.", "known_errors": "This kind's check against measurements passed for structures, and missed for energies and levels. In r²SCAN+rVV10, 25 bond lengths of adatoms on metals, Si and Ge were off by a mean 1.3% (0.03 Å), and the commonest site was right in all 30 layers, though for I on Ni(100) the lowest structure was a rebuilt one, and not the measured overlayer. It overbound H, O, Cl and I on metals by a mean 12% of the bond to the free atom (0.41 eV in 14 cases, against a mark of 8%), and by 28% in the four with a halogen. On those 14, rev-vdW-DF2 erred by 12% and RPBE by 5%. They take the lowest calculated coverage, which can be below the measured one. In r²SCAN+rVV10, eight changes of a work function, ionisation energy or electron affinity were off by a mean 38% (0.51 eV, against a mark of 25%), and 11 of 12 measured signs were right. The largest error was 87% (2.6 eV), for O on diamond, where the search found a rebuilt layer that the real surface needn't have. Against nine measured enthalpies of reactions among main-group gases, the bare electronic energies were off by a mean 2% (0.16 eV) in r²SCAN+rVV10, 8% in RPBE, 5% in rev-vdW-DF2 and 2% in HSE06. Against four of tungsten's fluorides, which also lack spin–orbit coupling, r²SCAN+rVV10 overbound by a mean 7% (0.9 eV). Removal energies haven't been checked against measurements, and aren't etch rates. They can jump by several eV between coverages, with how well the hole heals. Of about 1,600 whose remaining atoms another calculation also reached, a fifth were over 10% lower with the rest in its lowest known form. RPBE's removal energies can be far below the others'. In one test each on Si, TiN and HfO₂, relaxing the slabs in RPBE at its own volume raised them by 1, 5 and 19% (up to 0.65 eV), which closed under a fifth of that difference. A second search, twice as hard and from another seed, ended over 0.05 eV a cell above or below the first in 3 of 78 plain overlayers, and in 33 of 76 rebuilt layers. Those 33 differed by a median 3% of the mean reaction energy (0.04 eV), and four by over 10%. On the same structures and one k-point, VASP differed from our DFT code by a mean 0.7% in both 173 reaction energies (0.01 eV) and 100 removal energies (0.03 eV). Lower structures can still have been missed. A rebuilt layer's shift of levels depends on the structure that its search ended in, which all the methods share. In 76 such layers a second search moved it by a mean 22% (0.24 eV) in r²SCAN+rVV10, and by up to 2 eV, with a change of sign. It moved 78 plain overlayers' shifts by a mean 4%, and seven of those by 0.05 to 0.5 eV. ", "lowest_structure_in_r²SCAN+rVV10": "Back bonds broken in the cell: 8. Added atoms that lie beneath a neighbour: 0. Atoms other than H, N, O, S and halogens that lie over 1.2 Å from the starting places that they best match: 1 Ag (up to 5.2 Å; 1 lifted by over 1.5 Å, and at most 2.4). New bonds among the surface's own atoms: 2 Ag–Ag.", "reaction_energies_eV (negative is downhill)": [{"reaction": "1/2 Br₂(g) → Br(surface)", "mean_from_the_starting_surface": {"r²SCAN+rVV10": -1.69, "RPBE": -0.9, "rev-vdW-DF2": -1.38}, "methods_on_its_sign": "they agree", "mean_from_4_to_6_in_the_cell": {"r²SCAN+rVV10": -1.11, "RPBE": -0.37, "rev-vdW-DF2": -0.86}}, {"reaction": "Br(g) → Br(surface)", "mean_from_the_starting_surface": {"r²SCAN+rVV10": -2.86, "RPBE": -2.02, "rev-vdW-DF2": -2.62}, "methods_on_its_sign": "they agree"}, {"reaction": "HBr(g) → Br(surface) + 1/2 H₂(g)", "mean_from_the_starting_surface": {"r²SCAN+rVV10": -1.16, "RPBE": -0.42, "rev-vdW-DF2": -0.93}, "methods_on_its_sign": "they agree"}], "taking_off_an_atom": {"about": "The energy to take one atom of the surface into the gas, alone or with ligands from within 5 Å. PET-MAD-S ranked up to 12 unlike atoms that have enough within that reach, mostly with only their own and the nearest others, and DFT relaxed what the easiest of those left behind. That had no further search, so each value is an upper bound on its reaction's energy in this cell. A lone atom was taken from a modified site. Bonds and moves are net changes, since a like atom can drop into the hole. Only these products were tried.", "from_this_surface": [{"leaves_as": "Ag(g)", "its_unpaired_electrons_in_r²SCAN+rVV10": 1, "energy_eV": {"r²SCAN+rVV10": 3.16, "RPBE": 2.24, "rev-vdW-DF2": 2.8}, "methods_on_the_sign": "they agree", "bonds_cut": {"Ag–Ag": 3, "Ag–Br": 2}, "net_bonds_gained_by_the_rest": {"Ag–Br": 3}, "atoms_tried": 11, "largest_move_of_the_rest_Å": 0.72}, {"leaves_as": "AgBr(g)", "its_unpaired_electrons_in_r²SCAN+rVV10": 0, "energy_eV": {"r²SCAN+rVV10": 2.32, "RPBE": 0.73, "rev-vdW-DF2": 1.91}, "methods_on_the_sign": "they agree", "bonds_cut": {"Ag–Ag": 3, "Ag–Br": 5}, "net_bonds_gained_by_the_rest": {"Ag–Br": 3}, "its_ligands": "It had 1 of its 1 ligand, but by the net change it left 1 of those behind, and took 1 from other atoms.", "atoms_tried": 12, "largest_move_of_the_rest_Å": 2.48}], "from_the_starting_surface": [{"leaves_as": "Ag(g)", "its_unpaired_electrons_in_r²SCAN+rVV10": 1, "energy_eV": {"r²SCAN+rVV10": 3.88, "RPBE": 2.57, "rev-vdW-DF2": 3.41}, "methods_on_the_sign": "they agree", "bonds_cut": {"Ag–Ag": 9}, "atoms_tried": 1, "largest_move_of_the_rest_Å": 0.06}]}, "the_modified_layer": {"about": "All in r²SCAN+rVV10, as means over each group. For the surface's own atoms, two numbers are the values before and after the modification. Bonds are judged by distance. A back bond joins two of the starting surface's atoms, other than H and terminal groups, and counts as broken once it's 25% longer or another atom has gone into it. ICOHP (more negative for a stronger covalent bond, and not a bond energy) and the bond order ICOBI come from our DFT code's own, still provisional projection, and compare only between bonds of the same elements. Bader's charges are left out where their basins are in doubt. Löwdin's depend on the projection, and show only trends.", "added_atoms": [{"atoms": "3 Br, bonded to 3 Ag", "height_over_those_Å": 2.13, "Bader_charge_e": -0.43, "Löwdin_charge_e": -0.46, "Br–Ag": {"length_Å": 2.754, "range_Å": [2.62, 2.94], "ICOHP_eV": -0.91, "ICOBI": 0.16}}, {"atoms": "2 Br, bonded to 2 Ag", "height_over_those_Å": 1.3, "Bader_charge_e": -0.42, "Löwdin_charge_e": -0.44, "Br–Ag": {"length_Å": 2.617, "range_Å": [2.53, 2.72], "ICOHP_eV": -1.39, "ICOBI": 0.25}}, {"atoms": "1 Br, bonded to 6 Ag", "height_over_those_Å": 0.91, "Bader_charge_e": -0.45, "Löwdin_charge_e": -0.48, "Br–Ag": {"length_Å": 2.997, "range_Å": [2.82, 3.14], "ICOHP_eV": -0.44, "ICOBI": 0.08}}], "lowest_and_highest_added_atom_over_the_starting_top_Å": [0.89, 2.54], "mean_distance_to_the_nearest_like_added_atom_Å": {"Br": 3.64}, "the_surface's_atoms": [{"atoms": "5 Ag, bonded to 1 Br of the added atoms", "rise_Å": 0.02, "Bader_charge_e": [-0.02, 0.15], "change_of_Löwdin_charge_e": 0.18, "back_bonds_an_atom": {"before": 9.0, "kept": 8.8, "broken": 0.2, "new": {"Ag": 0.4}}, "kept_back_bonds": {"to": "Ag", "length_Å": [2.881, 2.885], "ICOHP_eV": [-0.62, -0.59], "ICOBI": [0.099, 0.093]}}, {"atoms": "6 Ag, bonded to 2 Br of the added atoms", "rise_Å": -0.01, "Bader_charge_e": [-0.02, 0.2], "change_of_Löwdin_charge_e": 0.24, "back_bonds_an_atom": {"before": 9.0, "kept": 8.3, "broken": 0.7}, "kept_back_bonds": {"to": "Ag", "length_Å": [2.881, 2.884], "ICOHP_eV": [-0.62, -0.59], "ICOBI": [0.099, 0.091]}}, {"atoms": "1 lifted Ag, bonded to 2 Br of the added atoms", "rise_Å": 2.44, "Bader_charge_e": [-0.02, 0.45], "change_of_Löwdin_charge_e": 0.44, "back_bonds_an_atom": {"before": 9.0, "kept": 1.0, "broken": 8.0, "new": {"Ag": 2.0}}, "kept_back_bonds": {"to": "Ag", "length_Å": [2.883, 3.055], "ICOHP_eV": [-0.67, -0.27], "ICOBI": [0.112, 0.043]}}], "broken_back_bonds_in_the_cell": 8}, "levels_eV": {"work_function_before_and_after": {"r²SCAN+rVV10": [4.5, 5.62], "RPBE": [4.26, 5.33], "rev-vdW-DF2": [4.74, 5.67]}, "its_change": {"r²SCAN+rVV10": 1.11, "RPBE": 1.07, "rev-vdW-DF2": 0.93}}, "other_structures": {"others_that_r²SCAN+rVV10_relaxed_to_within_0.01_to_0.2_eV_a_cell": 10, "some_with_other_sites_or_bonds (which needn't be the next lowest)": [{"r²SCAN+rVV10_energy_above_this_one_eV_a_cell": 0.06, "added_atoms": "3 Br bonded to 2 Ag; 3 Br bonded to 3 Ag, in an hcp hollow. Broken bonds of the surface's own: 0."}]}, "structure": {"about": "Relaxed in r²SCAN+rVV10, in Cartesian Å, and without its 36 deepest atoms.", "cell": [[9.985, 0.0, 0.0], [-4.993, 8.648, 0.0], [0.0, 0.0, 29.0]], "added": ["Br 1.06 7.83 13.93", "Br 0.94 0.53 13.89", "Br 7.86 2.94 13.60", "Br 5.02 5.59 13.51", "Br 1.37 4.27 13.50", "Br 4.12 1.62 12.29"], "others": ["Ag 3.50 8.49 13.84", "Ag -0.81 4.33 11.53", "Ag 9.15 1.42 11.46", "Ag -0.83 7.24 11.45", "Ag -3.27 5.74 11.42", "Ag 6.65 0.01 11.41", "Ag -3.32 8.58 11.38", "Ag 1.64 5.82 11.38", "Ag 4.15 7.18 11.36", "Ag 1.66 2.78 11.35", "Ag 4.09 4.28 11.35", "Ag 6.58 2.85 11.31", "Ag -1.65 5.75 9.14", "Ag 3.31 8.64 9.10", "Ag 8.32 2.88 9.10", "Ag 0.82 4.29 9.08", "Ag -1.67 8.63 9.07", "Ag 0.81 1.41 9.06", "Ag 0.83 7.20 9.06", "Ag 5.83 7.18 9.05", "Ag 3.31 5.74 9.03", "Ag 5.81 1.42 9.03", "Ag 5.81 4.31 9.03", "Ag 3.32 2.85 9.02"]}, "run_times": ["r²SCAN+rVV10 relaxation of the starting surface in our DFT code, with other functionals' single points (60 atoms): 1,035 s on 16 vCPUs (AMD EPYC).", "r²SCAN+rVV10 relaxations of a gas in our DFT code, with other functionals' single points, 6 runs (1 to 2 atoms): 29 to 625 s each on 8 vCPUs (AMD EPYC).", "relaxations with the treatment undone, on the learned potential PET-MAD-S (1.6): 23 s on 32 vCPUs (AMD EPYC 9755).", "r²SCAN+rVV10 relaxations of the surfaces that products leave behind, in our DFT code, with other functionals' single points, 2 runs (59 to 65 atoms): 558 to 1,367 s each on 32 vCPUs (AMD EPYC).", "basin hopping on the learned potentials PET-MAD-XS and PET-MAD-S (1.6), 2 runs (66 atoms): 539 to 857 s each on 16 vCPUs (AMD EPYC, Intel Xeon).", "random changes to structures, with no calculation, 2 runs: 5 to 7 s each on 4 vCPUs (AMD EPYC).", "relaxations with a learned potential, and not DFT, 5 runs (66 atoms): 2 to 22 s each on one shared H100.", "r²SCAN+rVV10 relaxations of a coverage's candidates in our DFT code, with other functionals' single points (66 atoms): 2,710 s on 32 vCPUs (AMD EPYC)."]}